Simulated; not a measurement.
{"formula": "KTl2CrBr6", "space_group": "R-3", "property": "band gap", "method": {"name": "HSE06, without phonons or spin–orbit coupling, but for the values that name the coupling", "program": "dft", "known_error": "In our tests on 44 magnetic insulators of 3d metals, HSE06 missed the measured gap, mostly an edge of absorption, by 0.7 eV on average, and was usually too wide."}, "notes": ["The least direct gap is taken within one spin.", "Excitations within a partly filled d shell can absorb light far below this gap.", "That is with the moments along c, and is only an estimate, since a magnet's band edges may be other states in the two methods.", "Coordinates of k are in the reciprocal axes of the conventional cell.", "The remaining notes are on the crystal's structure and ground state.", "r²SCAN+U+rVV10 can choose the wrong magnetic order, or give one to a crystal that really has none."], "caution": "The crystal's structure or ground state is in some doubt; see the notes after the results.", "structure": {"cell": {"a": 8.085, "c": 16.987}, "sites": [["K", "3a", 0, 0, 0], ["Tl", "6c", 0, 0, 0.2594], ["Cr", "3b", 0, 0, 0.5], ["Br", "18f", 0.0475, 0.2752, 0.5852]], "relaxed_in": "r²SCAN+U+rVV10 (U = 1 eV on Cr)", "starting_structure": "a calculated one from the Alexandria database"}, "values": {"band_gap_eV": 2.62, "gap_type": "indirect", "valence_top_at": "zone-boundary point k = (0, 0, 1.5)", "conduction_bottom_at": "zone-boundary point k = (0, 0.5, 1)", "least_direct_gap_eV": 2.82, "least_direct_gap_at": "zone-boundary point k = (0, 0, 1.5)", "band_gap_with_spin_orbit_eV": 2.59, "sizes_of_the_largest_moments_within_atomic_spheres_μB": {"Cr": 2.91}}, "ground_state": {"method": "r²SCAN+U+rVV10", "program": "dft", "energy_above_hull_meV_per_atom": 33, "band_gap_eV": 1.81, "band_gap_with_spin_orbit_eV": 1.78, "magnetic_order": "ferromagnetic"}, "notes_on_the_results": {"notes": ["Both edges belong to the majority spin.", "The gap with spin–orbit coupling is HSE06's, less the 0.03 eV that the coupling takes from the gap in r²SCAN+U+rVV10 on this structure.", "The remaining notes are on the crystal's structure and ground state.", "The crystal's relaxation moved far from the starting structure.", "The crystal's relaxation began in space group R3 with 10 atoms in the primitive cell, and ended within 0.03 Å of the higher symmetry of space group R-3.", "The spins lie 7.3 Å or more apart and hardly couple, so they would be paramagnetic at all but the lowest temperatures."]}, "run_times": {"this_property": ["HSE06 single point with band energies (10 atoms, 3×3×3 k-mesh, bands at 3 k-points, spin-polarised): 48 s on 16 vCPUs (Intel Xeon)."]}}